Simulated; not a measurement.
{"formula": "YRhSi", "space_group": "P4/nmm", "property": "electric field gradients and quadrupole couplings", "method": {"name": "r²SCAN", "program": "dft", "known_error": "In our tests on 74 crystals, none a known magnet or with a U, 83 quadrupole couplings lay typically 10% from the measured ones, but small ones can be far off, and in four salts with nearly degenerate d orbitals Fe's Mössbauer splittings were mostly 1.6 to 3 times too large."}, "notes": ["The gradients are for atoms at rest. Vzz is the tensor's principal value of largest size.", "The gradients are those of the magnetic state, whose order, uneven filling of the orbitals or slight distortion can give a site a gradient or an asymmetry that the structure's symmetry forbids. Where it makes a site's atoms differ, the largest is given."], "caution": "Some of these results are doubtful; see the notes after them.", "structure": {"origin_choice": 2, "cell": {"a": 4.044, "c": 6.899}, "sites": [["Y", "2c", 0.25, 0.25, 0.3297], ["Rh", "2a", 0.75, 0.25, 0], ["Si", "2c", 0.25, 0.25, 0.8016]], "relaxed_in": "r²SCAN", "starting_structure": "a calculated one from the Alexandria database"}, "values": {"sites": {"Y": {"Vzz_1e21_V_per_m2": -2.46, "asymmetry": 0.0}, "Rh": {"Vzz_1e21_V_per_m2": -2.04, "asymmetry": 0.0, "Vzz_axis": "along c"}, "Si": {"Vzz_1e21_V_per_m2": -0.96, "asymmetry": 0.0}}}, "ground_state": {"method": "r²SCAN", "program": "dft", "energy_above_hull_meV_per_atom": 43, "magnetic_order": "ferromagnetic", "kind_of_order_is_decided_in_this_method": false}, "notes_on_the_results": {"notes": ["By Löwdin's projections, Rh's d orbitals hold 8.34 electrons, and dxy + dx²−y² − (dxz + dyz)/2 − dz² is −0.09, with z along the axis of Vzz. These counts move charge from anions to cations, so they compare only between sites with like neighbours, and to about 0.03 electron. A positive imbalance makes Vzz more positive, but uneven p orbitals, which aren't counted, often outweigh it.", "At Y and Si, a coarser mesh of k-points may change the gradient by up to a quarter, or by 0.04 × 10²¹ V/m² where it is small.", "The remaining notes are on the crystal's structure and ground state.", "The crystal lies 43 meV per atom above another structure of this formula, one from the Materials Project in space group Pnma.", "The magnetic order is undecided, since a rougher run with opposed spins, which are slight within the atomic spheres, ended near or below parallel spins and wasn't followed up. DFT often gives a metal weak moments that the real one lacks, so this one's may not be real."]}, "run_times": {"this_property": ["r²SCAN single point with electric field gradients, 2 runs (6 atoms, spin-polarised): 25 s (3,468 k-points) and 29 s (1,690 k-points) on 16 vCPUs.", "r²SCAN single point (6 atoms, 720 k-points, spin-polarised): 70 s on 4 vCPUs (Intel Xeon).", "Together these used 19 vCPU-minutes."]}}